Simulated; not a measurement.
{"formula": "MnTi2GeO6", "space_group": "R3", "property": "dielectric response", "method": {"name": "r²SCAN+U (U = 1.7 eV on Mn and 1.4 eV on Ti) finite displacements for the vibrations and the Born charges, by forces and Berry phases, and HSE06 perturbation theory for the electronic permittivity, at 0 K, in its magnetic order and averaged over that order's domains", "program": "dft", "known_error": "In our tests of this method on magnetic insulators in which HSE06 gave a value, most of them with a U, the electronic permittivity was typically 5% from the measured one (12 crystals, whose mean errors reached 10%), and the static one typically 7% (15, many measured at room temperature, whose mean errors reached 21%)."}, "notes": ["Perturbation theory here doesn't take r²SCAN with spin, so the electronic permittivity is HSE06's, on the same structure.", "The indices and the reflectance, at normal incidence, hold well below the gap and above the vibrations, and the polarisability is by Clausius and Mossotti's relation. A single permittivity is a mean over directions, and the single index and the reflectance follow from the mean electronic permittivity. The principal indices are listed lowest first, and the birefringence is their spread.", "Tensors have x along a and y in the plane of a and b, and a Born tensor is that of the atom at its site's listed position, with a row for each direction of the field. An element's sites are numbered in the structure's order.", "The listed frequencies are harmonic, at Γ and transverse, with each degenerate set given once. Stability away from Γ wasn't calculated.", "The static permittivity is for a cell that keeps its shape, so it leaves out any part from a piezoelectric strain.", "The remaining notes are on the crystal's structure and ground state.", "In our tests on oxides, the gap in r²SCAN with a U missed measured ones by 0.5 eV on average, and was about as often too wide as too narrow.", "r²SCAN+U can choose the wrong magnetic order, or give one to a crystal that really has none."], "structure": {"cell": {"a": 5.102, "c": 15.577}, "sites": [["Mn", "3a", 0, 0, 0], ["Ti", "3a", 0, 0, 0.2087], ["Ti", "3a", 0, 0, 0.5208], ["Ge", "3a", 0, 0, 0.7392], ["O", "9b", 0.0104, 0.3666, 0.7883], ["O", "9b", 0.0209, 0.6817, 0.2606]], "relaxed_in": "r²SCAN+U (U = 1.7 eV on Mn and 1.4 eV on Ti)", "starting_structure": "a calculated one, made by putting other elements into a structure from the Materials Project or the Crystallography Open Database and relaxing it with the learned potential PET-OMat"}, "values": {"static_permittivity": 32.9, "electronic_permittivity": 5.88, "ionic_permittivity": 27.0, "refractive_index": 2.42, "principal_refractive_indices": [2.299, 2.484, 2.484], "birefringence": 0.186, "reflectance_below_the_gap": 0.173, "electronic_polarisability_Å3_per_formula_unit": 17.3, "static_permittivity_tensor": [[39.2, 0, 0], [0, 39.2, 0], [0, 0, 20.3]], "electronic_permittivity_tensor": [[6.17, 0, 0], [0, 6.17, 0], [0, 0, 5.28]], "born_charges_e": [{"site": "Mn", "mean": 2.85, "tensor": [[2.7, 0.01, 0], [-0.01, 2.7, 0], [0, 0, 3.15]]}, {"site": "Ti1", "mean": 5.06, "tensor": [[5.97, -1.0, 0], [1.0, 5.97, 0], [0, 0, 3.26]]}, {"site": "Ti2", "mean": 5.6, "tensor": [[6.28, 1.09, 0], [-1.09, 6.28, 0], [0, 0, 4.24]]}, {"site": "Ge", "mean": 3.09, "tensor": [[3.31, -0.13, 0], [0.13, 3.31, 0], [0, 0, 2.64]]}, {"site": "O1", "mean": -2.73, "tensor": [[-3.18, 0.16, 1.08], [0.39, -2.99, -1.2], [0.83, -0.83, -2.03]]}, {"site": "O2", "mean": -2.8, "tensor": [[-3.38, 1.06, 0.03], [0.81, -2.62, 0.79], [0.26, 0.68, -2.4]]}], "infrared_active_frequencies_cm-1": [145, 156, 172, 184, 212, 222, 284, 316, 332, 359, 381, 426, 442, 464, 500, 577, 619, 673], "permittivity_that_each_adds": [1.1, 0.92, 1.96, 7.58, 0.45, 0.6, 9.44, 0.35, 1.19, 0.04, 1.45, 0.14, 0.04, 0.17, 0.99, 0.52, 0.0, 0.08], "other_optical_frequencies_cm-1": [], "highest_polar_longitudinal_frequency_cm-1": 736}, "ground_state": {"method": "r²SCAN+U", "program": "dft", "energy_above_hull_meV_per_atom": 142, "magnetic_order": "antiferromagnetic"}, "notes_on_the_results": {"notes": ["Of the 27.0 that the ions add to the mean permittivity, 9.44 comes from the vibration at 284 cm⁻¹ (kinetic energy 51% O and 47% Ti) and 7.58 from that at 184 cm⁻¹ (54% Ge, 30% O and 12% Ti). The lowest vibration that adds 0.1 or more is at 145 cm⁻¹ (69% Mn and 16% Ge), and adds 1.10. The polar vibrations' mean frequency, weighted by what each adds and taken over inverse squares, is 221 cm⁻¹.", "The lowest optical vibration's kinetic energy is 69% Mn and 16% Ge, and the highest one's 96% O.", "For comparison, the crystal was relaxed again and calculated wholly in PBEsol, with a U of 3.9 eV on Mn. Its volume there is 3.1% smaller. Its gap on the k-mesh is then 1.52 eV. That gives a mean electronic permittivity of 7.52 and a static one of 45.0, with the lowest vibration at 123 cm⁻¹. That relaxation, and any run in PBEsol with phonons or Berry phases, count in this record's times, but not in its values."]}, "run_times": {"this_property": ["r²SCAN+U finite-difference Γ-point phonons with their ground state (20 atoms, 80 k-points, spin-polarised): 9.9 min on 16 vCPUs (AMD EPYC).", "r²SCAN+U single point with Berry-phase polarisation, 61 runs (20 atoms, 120 k-points, spin-polarised): 13 to 78 s each on 16 vCPUs, summing to 32 min.", "HSE06 single point (20 atoms, 18 k-points, spin-polarised): 20 s on 16 vCPUs (AMD EPYC).", "HSE06 DFPT permittivity and Born charges with their ground state (20 atoms, 18 k-points, further k-points of its own for the field's response, spin-polarised): 6.7 min on 16 vCPUs (AMD EPYC).", "PBEsol+U single point (20 atoms, 48 k-points, spin-polarised): 20 s on 4 vCPUs (AMD EPYC).", "PBEsol+U single point (20 atoms, 192 k-points, spin-polarised): 28 s on 16 vCPUs (AMD EPYC).", "PBEsol+U relaxation (20 atoms, 48 k-points, spin-polarised, 8 steps): 23 s on 16 vCPUs (AMD EPYC).", "PBEsol+U single point with band energies, 3 runs (20 atoms, 192 k-points, spin-polarised): from 23 s (bands at 15 k-points) to 45 s (bands at 144 k-points) on 16 vCPUs (AMD EPYC), summing to 1.8 min.", "PBEsol+U DFPT Γ-point phonons, permittivity and Born charges with their ground state (20 atoms, 80 k-points, further k-points of its own for the field's response, spin-polarised): 1.9 min on 16 vCPUs (AMD EPYC).", "Together these used 14 vCPU-hours."]}}